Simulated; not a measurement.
{"material": "HfO2 with Cd on 3.12% of the cation sites and compensating vacancies on 1.56% of the O sites, stress-free", "series": ["HfO2 with 1 X on cation sites and 1 anion vacancy, in a cell of 32 formula units, stress-free: the element X changes", "Fluorite oxides with 1 Cd on cation sites and 1 anion vacancy, in a cell of 32 formula units, stress-free: the host changes", "HfO2 with n Cd on cation sites and n anion vacancies, in a cell of 32 formula units, stress-free: the number n changes"], "method": "Plane-wave PAW DFT in our DFT code, with static nuclei, in a neutral periodic cell of 32 formula units, Hf31CdO63. Structures were searched with the learned potential PET-MAD, which also proposed the steps, and relaxed on r²SCAN+rVV10's forces at the k-point (¼, ¼, ¼). Values in r²SCAN, PBEsol and LDA are each relaxed again in that functional, on its own lattice, and HSE06's are single points on the r²SCAN+rVV10 structures. Energies, gaps and charges are taken on four k-points that include Γ, after a search for lower electronic states, which also tries spin in the main method, and in the others if the gap is narrow. A gap is between the last filled and the first empty level there, a defect's included. The smooth cutoff is centred at 570 eV, or 510 eV in HSE06. The cell's edges are free and its angles held. The polar phase's long axis is a, its polar and spacer layers alternate along b, and its polar axis is c. Space groups are those of the pure oxides. The starting state was tested for a plateau by relaxing its atoms further, towards 0.001 eV/Å, and then its cell if they moved, and any fall of over 0.5 meV per formula unit was kept. The reversed states and any minimum on a route weren't tested so. The cations are in one fixed quasi-random arrangement. Coordinations are Hoppe's effective ones, with their weighted bond lengths. The dopants' and vacancies' sites aren't searched again in the reversed state, so it can differ in energy. Uniform reversal is a climbing elastic band on which the rows of anions along c are held in step, as is the ions' net shift along a and b. The atoms are otherwise free. A barrier is its top over the starting state. That top wasn't tested for a second unstable direction, so a lower way may lie beside it. The polarisation is half the charge that a reversal moves along c, by Berry phases. Those phases, and the images' and the reversed state's energies, are at (¼, ¼, ¼). The steepest slope is the field along c at which the band's own path would run downhill throughout. Nothing is relaxed in a field, so it only estimates the intrinsic coercive field. Real films switch by nuclei and moving walls, at lower fields. The free path holds no atoms, and its barrier depends on the cell's size. It was searched with PET-MAD, on which its way between the saddles rests. The other methods have only the saddle that is highest in the main one.", "known_errors": ["The checks against measurements give mean differences, for r²SCAN+rVV10 unless another method is named. Our marks were set beforehand. A value's is in brackets, and changes between compositions or stresses have to be within 50% of their size, with 80% going the right way.", "The polarisation by the tetragonal route, against spontaneous ones inferred from Y-doped HfO2 films: 12% off on 3 values (mark 20%). This met our marks.", "That polarisation, against √3 times the remanent one of (111) HfO2 films with Ce, Y or Zr: 2.1 times as large on 5 values (mark 20%); the changes are 46% off; 2 of 2 go the right way. This missed our marks. A remanent value counts only the part of a film that is polar and switches.", "The steepest slope of a uniform reversal's energy against its polarisation, on the route where it's least, against the coercive fields along c of (111) HfO2 films with Ce, Y or Zr: 7.7 times as large on 5 values (mark 50%). This missed our marks. Films switch by nuclei and moving walls.", "Barriers have no measured values. Other dopants weren't checked, nor the effects of vacancies or strain.", "VASP's r²SCAN+rVV10 differs by 4% on 22 barriers (of 74 meV per formula unit on average).", "In undoped crystals, on 24 barriers (of 106 meV per formula unit on average), the differences from the RPA are 5% for r²SCAN+rVV10, 7% for r²SCAN, 5% for PBEsol, 9% for LDA and 12% for HSE06.", "The free path is searched twice, the second time harder, and the lower sound one is kept. ", "Our DFT code warns that the Berry phases' mesh is coarse, but 2×2×4 k-points changed 15 polarisations by 0.3% at most.", "Another quasi-random arrangement of the dopants changed 48 uniform barriers by 11% on average, and 37 meV per formula unit at most."], "starting_state": {"r²SCAN+rVV10": {"a_b_c_A": [5.233, 5.018, 5.062], "volume_per_cation_site_A3": 33.23, "by_element": {"Cd": {"coordination": 5.7, "bond_A": 2.272, "bader_charge_e": 1.33}, "Hf": {"coordination": 6.7, "bond_A": 2.128, "bader_charge_e": 2.73}, "O": {"coordination": 3.4, "bond_A": 2.129, "bader_charge_e": -1.36}}, "mean_anion_shifts_from_fluorite_A": {"tetragonal_along_a": 0.343, "polar_along_c": 0.28, "antipolar_along_c": 0.28}}, "gap_eV": {"r²SCAN+rVV10": 3.6, "HSE06": 4.7}}, "uniform_reversal": {"by the tetragonal structure": {"motion": "The threefold oxygens go back through their fluorite sites, and the same layers end polar.", "barrier_meV_per_formula_unit": {"r²SCAN+rVV10": 68.2, "r²SCAN": 67.2, "PBEsol": 65.3, "LDA": 61.5, "HSE06": 62.1}, "polarisation_uC_per_cm2": {"r²SCAN+rVV10": 49.9, "r²SCAN": 48.3, "PBEsol": 50.4, "LDA": 52.6}, "steepest_slope_as_a_field_there_and_back_MV_per_cm": {"r²SCAN+rVV10": [16.4, 13.9], "r²SCAN": [16.4, 13.6], "PBEsol": [15.7, 14.1], "LDA": [15.1, 13.5]}, "reversed_state's_energy_meV_per_formula_unit": {"r²SCAN+rVV10": 13.0, "r²SCAN": 12.0, "PBEsol": 11.1, "LDA": 11.6}, "r²SCAN+rVV10": {"tetragonal_minimum": "yes", "anions'_mean_travel_against_the_cations_A": 0.541, "effective_charge_of_an_anion_over_that_travel_e": -1.95, "images": {"charge_switched_uC_per_cm2": [0.0, 6.1, 12.5, 21.1, 32.6, 38.8, 47.9, 58.8, 67.6, 78.3, 86.5, 93.4, 99.8], "energy_meV_per_formula_unit": [0.0, 8.7, 29.3, 53.9, 64.6, 63.1, 61.1, 64.9, 68.1, 60.2, 41.1, 21.8, 13.0], "largest_force_left_eV_per_A": 0.03}}, "top": {"r²SCAN+rVV10": {"a_b_c_A": [5.196, 5.058, 5.065], "volume_per_cation_site_A3": 33.28, "by_element": {"Cd": {"coordination": 5.9, "bond_A": 2.272, "bader_charge_e": 1.34}, "Hf": {"coordination": 6.4, "bond_A": 2.125, "bader_charge_e": 2.73}, "O": {"coordination": 3.2, "bond_A": 2.128, "bader_charge_e": -1.37}}, "mean_anion_shifts_from_fluorite_A": {"tetragonal_along_a": 0.284, "polar_along_c": -0.079, "antipolar_along_c": -0.072}}, "gap_eV": {"r²SCAN+rVV10": 4.12, "HSE06": 5.23}}}, "with the layers changing roles": {"motion": "The spacer layers turn polar as the polar ones turn into spacers. Halfway is the Pbcn structure, or the tetragonal one where the antipolar shift vanishes.", "barrier_meV_per_formula_unit": {"r²SCAN+rVV10": 102.4, "r²SCAN": 74.6, "PBEsol": 98.7, "LDA": 142.8, "HSE06": 60.8}, "HSE06_along_the_band": {"about": "The r²SCAN+rVV10 top is image 8, where the start is 0. HSE06 was run on each inner image whose r²SCAN+rVV10 energy over the start is positive and exceeds 80% of HSE06's at that top, and its highest counts as its top. Its own path wasn't relaxed.", "energy_by_image_meV_per_formula_unit": {"2": 35.5, "3": 53.0, "4": 49.0, "5": 33.0, "6": 18.5, "7": 34.9, "8": 57.2, "9": 60.8, "10": 45.7}}, "another_way": "In r²SCAN+rVV10 this band keeps an antipolar shift halfway, as the Pbcn structure does. A second band to the same state, begun by the tetragonal structure, has a barrier of 76.6 meV per formula unit. So this route's other values aren't for the lowest way to that state.", "polarisation_uC_per_cm2": {"r²SCAN+rVV10": 51.1, "r²SCAN": 49.2, "PBEsol": 51.5, "LDA": 54.0}, "steepest_slope_as_a_field_there_and_back_MV_per_cm": {"r²SCAN+rVV10": [18.2, 16.6], "r²SCAN": [15.9, 13.3], "PBEsol": [17.6, 15.6], "LDA": [22.5, 20.2]}, "reversed_state's_energy_meV_per_formula_unit": {"r²SCAN+rVV10": 15.3, "r²SCAN": 14.6, "PBEsol": 15.7, "LDA": 17.5}, "antipolar_shift_near_halfway_A": {"r²SCAN+rVV10": 0.4, "r²SCAN": 0.41, "PBEsol": 0.4, "LDA": 0.35}, "r²SCAN+rVV10": {"anions'_mean_travel_against_the_cations_A": 0.553, "effective_charge_of_an_anion_over_that_travel_e": -1.95, "images": {"charge_switched_uC_per_cm2": [0.0, 10.1, 20.9, 31.2, 40.9, 47.1, 51.3, 55.7, 63.7, 71.6, 81.3, 92.3, 102.2], "energy_meV_per_formula_unit": [0.0, 16.6, 56.1, 87.0, 97.5, 92.6, 87.2, 94.0, 102.4, 94.6, 67.2, 30.9, 15.3], "largest_force_left_eV_per_A": 0.04}}, "top": {"r²SCAN+rVV10": {"a_b_c_A": [5.514, 4.999, 5.134], "volume_per_cation_site_A3": 35.38, "by_element": {"Cd": {"coordination": 5.2, "bond_A": 2.251, "bader_charge_e": 1.33}, "Hf": {"coordination": 5.7, "bond_A": 2.082, "bader_charge_e": 2.73}, "O": {"coordination": 2.9, "bond_A": 2.085, "bader_charge_e": -1.37}}, "mean_anion_shifts_from_fluorite_A": {"tetragonal_along_a": 0.482, "polar_along_c": -0.074, "antipolar_along_c": 0.319}}, "gap_eV": {"r²SCAN+rVV10": 3.67, "HSE06": 4.77}}}, "across the cation planes": {"motion": "The threefold oxygens go on through a plane of cations, by the Pbcm structure. That moves charge the opposite way to the other two routes.", "barrier_meV_per_formula_unit": {"r²SCAN+rVV10": 164.5, "r²SCAN": 176.7, "PBEsol": 166.0, "LDA": 163.3, "HSE06": 193.7}, "polarisation_uC_per_cm2": {"r²SCAN+rVV10": 66.0, "r²SCAN": 67.2, "PBEsol": 65.9, "LDA": 65.6}, "steepest_slope_as_a_field_there_and_back_MV_per_cm": {"r²SCAN+rVV10": [18.0, 18.0], "r²SCAN": [18.8, 18.8], "PBEsol": [18.3, 18.3], "LDA": [18.7, 18.7]}, "reversed_state's_energy_meV_per_formula_unit": {"r²SCAN+rVV10": 0.0, "r²SCAN": 0.0, "PBEsol": 0.0, "LDA": 0.0}, "r²SCAN+rVV10": {"anions'_mean_travel_against_the_cations_A": 0.685, "effective_charge_of_an_anion_over_that_travel_e": -2.03, "images": {"charge_switched_uC_per_cm2": [0.0, 7.2, 17.2, 30.8, 47.4, 66.0, 84.6, 101.2, 114.8, 124.8, 132.0], "energy_meV_per_formula_unit": [0.0, 9.3, 40.1, 90.7, 141.7, 164.3, 141.7, 90.7, 40.2, 9.3, 0.0], "largest_force_left_eV_per_A": 0.04}}, "top": {"r²SCAN+rVV10": {"a_b_c_A": [5.264, 4.978, 4.96], "volume_per_cation_site_A3": 32.49, "by_element": {"Cd": {"coordination": 4.7, "bond_A": 2.217, "bader_charge_e": 1.31}, "Hf": {"coordination": 6.1, "bond_A": 2.11, "bader_charge_e": 2.72}, "O": {"coordination": 3.1, "bond_A": 2.1, "bader_charge_e": -1.36}}, "mean_anion_shifts_from_fluorite_A": {"tetragonal_along_a": 0.354, "polar_along_c": 0.61, "antipolar_along_c": 0.61}}, "gap_eV": {"r²SCAN+rVV10": 3.27, "HSE06": 4.34}}}}, "easiest_uniform_route": {"r²SCAN+rVV10": "by the tetragonal structure", "r²SCAN": "by the tetragonal structure", "PBEsol": "by the tetragonal structure", "LDA": "by the tetragonal structure", "HSE06": "with the layers changing roles or by the tetragonal structure (within 2 meV)", "note": "r²SCAN+rVV10 counts the second band with the layers changing roles. The other methods have only the first bands."}, "lowest_free_path_found": {"search": "PET-MAD relaxed 14 paths, towards 3 reversed states. The one that was kept, by its r²SCAN+rVV10 top, began as the route across the cation planes, taken by single rows of oxygen. It has 7 high summits in PET-MAD, of which r²SCAN+rVV10 refined 1. No path began from the second, lower band with the layers changing roles, which might have led to a lower one.", "barrier_meV_per_formula_unit": {"r²SCAN+rVV10": 54.6, "r²SCAN": 58.7, "PBEsol": 53.4, "LDA": 53.1, "HSE06": 63.9}, "PET-MAD": {"deepest_well_on_the_way_under_both_polar_states_meV_per_formula_unit": 12}, "r²SCAN+rVV10": {"barrier_eV_per_cell": 1.75, "barrier_over_the_lowest_uniform_one": 0.8, "rows_of_oxygen_at_the_top": {"under a fifth of the way": 0, "on their way": 3, "over four fifths of the way": 5}}, "top": {"r²SCAN+rVV10": {"a_b_c_A": [5.227, 4.988, 5.061], "volume_per_cation_site_A3": 32.99, "by_element": {"Cd": {"coordination": 5.5, "bond_A": 2.263, "bader_charge_e": 1.32}, "Hf": {"coordination": 6.6, "bond_A": 2.127, "bader_charge_e": 2.72}, "O": {"coordination": 3.4, "bond_A": 2.126, "bader_charge_e": -1.36}}, "mean_anion_shifts_from_fluorite_A": {"tetragonal_along_a": 0.316, "polar_along_c": 0.797, "antipolar_along_c": 0.792}}, "gap_eV": {"r²SCAN+rVV10": 3.72, "HSE06": 4.82}}}, "changes": {"from": "HfO2, stress-free", "the barrier to uniform reversal by the tetragonal structure, in meV per formula unit": {"r²SCAN+rVV10": -17.4, "r²SCAN": -17.4, "PBEsol": -14.5, "LDA": -17.4, "HSE06": -18.1, "methods_agree_on_the_sign": "yes"}, "the barrier to uniform reversal with the layers changing roles, in meV per formula unit": {"r²SCAN+rVV10": 9.6, "r²SCAN": 9.1, "PBEsol": 8.4, "LDA": 8.2, "HSE06": 8.8, "methods_agree_on_the_sign": "yes"}, "the barrier to uniform reversal across the cation planes, in meV per formula unit": {"r²SCAN+rVV10": -3.2, "r²SCAN": -5.3, "PBEsol": -4.5, "LDA": -2.9, "HSE06": -6.4, "methods_agree_on_the_sign": "yes"}, "the barrier on the lowest free path found, in meV per formula unit": {"r²SCAN+rVV10": -6.3, "r²SCAN": -6.7, "PBEsol": -6.6, "LDA": -6.6, "methods_agree_on_the_sign": "yes"}, "the polarisation that reverses by the tetragonal structure, in μC/cm²": {"r²SCAN+rVV10": -4.0, "r²SCAN": -3.9, "PBEsol": -4.0, "LDA": -4.3, "methods_agree_on_the_sign": "yes"}, "the polarisation that reverses across the cation planes, in μC/cm²": {"r²SCAN+rVV10": -2.2, "r²SCAN": -2.1, "PBEsol": -1.8, "LDA": -1.8, "methods_agree_on_the_sign": "yes"}}, "r²SCAN+rVV10_structure_at_the_top_by_the_tetragonal_structure": {"cell_A": [[10.392, 0.0, 0.0], [0.0, 10.117, 0.0], [0.0, 0.0, 10.13]], "fractional_positions": {"Cd": "0.9904 0.0030 0.0237", "Hf": "0.9900 0.0054 0.5325; 0.0089 0.2347 0.2740; 0.0114 0.2439 0.7796; 0.9959 0.5030 0.0231; 0.9929 0.4907 0.5129; 0.0049 0.7520 0.2718; 0.0204 0.7340 0.7563; 0.2546 0.9978 0.2714; 0.2631 0.0085 0.7809; 0.2421 0.2442 0.0272; 0.2430 0.2456 0.5277; 0.2471 0.4999 0.2746; 0.2621 0.5057 0.7802; 0.2391 0.7496 0.0242; 0.2500 0.7531 0.5217; 0.4998 0.0018 0.0281; 0.4954 0.0044 0.5235; 0.4961 0.2494 0.2728; 0.5059 0.2575 0.7737; 0.4952 0.5060 0.0291; 0.4921 0.5010 0.5172; 0.5002 0.7451 0.2776; 0.5104 0.7476 0.7734; 0.7520 0.0019 0.2728; 0.7416 0.0161 0.7655; 0.7408 0.2415 0.0251; 0.7426 0.2549 0.5152; 0.7574 0.4971 0.2673; 0.7605 0.5065 0.7710; 0.7430 0.7427 0.0345; 0.7550 0.7519 0.5238", "O": "0.1493 0.1253 0.1587; 0.1010 0.1083 0.4012; 0.1452 0.1115 0.6488; 0.1159 0.1210 0.8972; 0.0850 0.3618 0.1316; 0.1518 0.3605 0.3842; 0.0854 0.3544 0.6265; 0.1651 0.3635 0.8813; 0.1454 0.6124 0.1406; 0.0975 0.6120 0.3901; 0.1539 0.6170 0.6461; 0.1107 0.6140 0.8935; 0.0995 0.8574 0.1307; 0.1634 0.8524 0.3700; 0.0939 0.8550 0.6129; 0.1538 0.8600 0.8679; 0.3951 0.1299 0.1467; 0.3492 0.1273 0.3976; 0.3963 0.1357 0.6481; 0.3596 0.1403 0.8988; 0.3408 0.3850 0.1345; 0.3986 0.3811 0.3862; 0.3388 0.3865 0.6343; 0.4148 0.3976 0.8818; 0.3929 0.6339 0.1456; 0.3494 0.6265 0.3929; 0.4056 0.6359 0.6429; 0.3587 0.6416 0.8933; 0.3467 0.8859 0.1292; 0.4063 0.8813 0.3886; 0.3443 0.8889 0.6334; 0.4176 0.8935 0.8800; 0.6402 0.1141 0.1462; 0.5987 0.1300 0.3961; 0.6422 0.1377 0.6438; 0.6021 0.1252 0.8957; 0.5902 0.3620 0.1339; 0.6467 0.3789 0.3865; 0.5917 0.3845 0.6407; 0.6664 0.3677 0.8812; 0.6396 0.6171 0.1569; 0.5998 0.6355 0.4116; 0.6584 0.6425 0.6606; 0.6079 0.6261 0.9066; 0.5951 0.8654 0.1467; 0.6561 0.8823 0.4042; 0.5983 0.8900 0.6548; 0.6827 0.8810 0.9028; 0.8791 0.1452 0.1566; 0.8504 0.1227 0.4046; 0.8918 0.1369 0.6490; 0.8542 0.1313 0.8928; 0.8328 0.3997 0.1079; 0.9000 0.3764 0.3698; 0.8335 0.3964 0.6167; 0.9196 0.4029 0.8618; 0.8954 0.6302 0.1461; 0.8466 0.6258 0.3945; 0.9058 0.6269 0.6364; 0.8626 0.6605 0.8897; 0.8447 0.8775 0.1431; 0.9057 0.8757 0.3973; 0.8558 0.8803 0.6653"}}, "run_times": ["tighter r²SCAN+rVV10 relaxations of the phases in our DFT code, 5 runs (95 atoms): 64 to 177 s each on 8 vCPUs (AMD EPYC, Intel Xeon).", "one route's r²SCAN+rVV10 relaxations and elastic bands in our DFT code, with starts and steps from PET-MAD, 4 runs (95 atoms): 479 to 1,582 s each on 8 vCPUs (AMD EPYC).", "a search for paths with PET-MAD, and its r²SCAN+rVV10 saddles in our DFT code, 2 runs (95 atoms): 1,436 to 1,830 s each on 16 vCPUs (AMD EPYC).", "r²SCAN+rVV10 single points in our DFT code, with a search for lower electronic states and Bader charges (95 atoms): 1,134 s on 16 vCPUs (AMD EPYC).", "the phases, bands and saddle relaxed again in r²SCAN, in our DFT code, with steps from PET-MAD (95 atoms): 2,102 s on 8 vCPUs (AMD EPYC).", "tighter r²SCAN relaxations of the phases in our DFT code (95 atoms): 607 s on 8 vCPUs (AMD EPYC).", "r²SCAN single points in our DFT code, with a search for lower electronic states (95 atoms): 1,302 s on 16 vCPUs (Intel Xeon).", "the phases, bands and saddle relaxed again in PBEsol, in our DFT code, with steps from PET-MAD (95 atoms): 1,833 s on 8 vCPUs (AMD EPYC).", "tighter PBEsol relaxations of the phases in our DFT code (95 atoms): 300 s on 8 vCPUs (AMD EPYC).", "PBEsol single points in our DFT code, with a search for lower electronic states (95 atoms): 446 s on 16 vCPUs (Intel Xeon).", "the phases, bands and saddle relaxed again in LDA, in our DFT code, with steps from PET-MAD (95 atoms): 2,576 s on 8 vCPUs (AMD EPYC).", "tighter LDA relaxations of the phases in our DFT code (95 atoms): 300 s on 8 vCPUs (Intel Xeon).", "LDA single points in our DFT code, with a search for lower electronic states (95 atoms): 139 s on 16 vCPUs (AMD EPYC).", "HSE06 single points in our DFT code, with a search for lower electronic states (95 atoms): 77 s on one H200.", "r²SCAN+rVV10 single points in our DFT code, with a search for lower electronic states and Berry phases (95 atoms): 1,824 s on 16 vCPUs (AMD EPYC).", "r²SCAN single points in our DFT code, with a search for lower electronic states and Berry phases (95 atoms): 1,384 s on 16 vCPUs (AMD EPYC).", "PBEsol single points in our DFT code, with a search for lower electronic states and Berry phases (95 atoms): 382 s on 16 vCPUs (AMD EPYC).", "LDA single points in our DFT code, with a search for lower electronic states and Berry phases (95 atoms): 402 s on 16 vCPUs (AMD EPYC).", "r²SCAN+rVV10 single points in our DFT code, with a search for lower electronic states (95 atoms): 86 s on 16 vCPUs (AMD EPYC).", "HSE06 single points in our DFT code, with a search for lower electronic states (95 atoms): 80 s on one H100."]}